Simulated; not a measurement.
{"material": "amorphous Co₆₀Al₁₉B₁₄Si₇", "nominal_atomic_percent": {"Al": 19.0, "B": 14.0, "Co": 60.0, "Si": 7.0}, "how_its_cells_were_made": "The learned potential PET-OMat-S 1.0 cooled 4 melts of about 100 atoms (starting temperature 2500 to 2800 K) at 69 to 77 K/ps, with its pressure corrected to DFT's, to 45% of their starting temperature, and then to 300 K in a few ps. VASP, in r²SCAN at one k-point, with collinear spin from a ferromagnetic start, then relaxed each glass's atoms and volume at 0 K. So fast a quench leaves more disorder than a real glass has, and the composition may really crystallise or unmix.", "cell": "Number 2 of 4. One cell's values scatter about the glass's.", "atoms_in_the_cell": {"Al": 19, "B": 14, "Co": 61, "Si": 7}, "structure": {"method": "A learned potential's quench, relaxed in r²SCAN by VASP.", "cubic_cell_side_angstrom": 10.254, "positions_angstrom": {"Al": [[5.14, 5.77, 2.09], [1.44, 4.11, 3.05], [3.01, 0.22, 4.56], [2.43, 2.98, 7.51], [1.2, 0.73, 0.81], [3.96, 1.59, 1.28], [4.65, 8.5, 2.88], [7.66, 5.59, 1.51], [7.2, 8.22, 5.76], [6.94, 3.91, 8.48], [9.72, 7.21, 1.94], [10.1, 6.81, 8.73], [0.92, 5.15, 0.52], [5.82, 1.24, 9.24], [2.44, 7.07, 1.87], [7.48, 3.79, 5.78], [3.54, 3.11, 3.92], [1.92, 5.13, 5.6], [1.01, 9.26, 2.92]], "B": [[3.6, 2.36, 5.88], [5.06, 5.08, 8.64], [6.18, 8.12, 10.11], [5.26, 8.02, 7.03], [9.74, 9.02, 6.15], [9.42, 8.84, 9.74], [0.32, 3.7, 6.54], [7.89, 6.06, 8.67], [8.91, 0.15, 3.61], [9.26, 6.26, 3.84], [7.69, 7.22, 3.57], [8.06, 0.65, 8.23], [8.98, 1.31, 1.05], [8.89, 3.36, 3.68]], "Co": [[10.11, 2.87, 0.37], [3.61, 3.89, 1.74], [7.95, 6.11, 5.31], [8.33, 0.09, 5.58], [8.83, 4.7, 9.86], [6.47, 9.84, 7.29], [2.12, 6.8, 9.57], [8.97, 9.62, 1.64], [2.99, 9.66, 1.6], [4.82, 8.92, 5.25], [7.03, 9.42, 3.48], [0.4, 0.42, 4.76], [1.09, 1.69, 8.82], [6.81, 7.86, 1.76], [4.56, 1.09, 7.06], [3.4, 5.64, 3.74], [10.1, 6.95, 6.16], [9.95, 0.75, 7.13], [8.74, 8.96, 7.86], [0.96, 6.66, 3.85], [3.38, 9.05, 7.15], [2.2, 3.03, 0.13], [5.87, 6.85, 4.14], [2.03, 1.59, 2.82], [1.95, 7.08, 7.21], [6.24, 6.03, 9.92], [7.15, 4.49, 3.54], [6.01, 3.69, 0.62], [9.63, 4.79, 2.4], [4.95, 9.28, 8.91], [4.39, 7.64, 0.58], [4.76, 3.74, 7.15], [9.88, 1.77, 2.83], [7.54, 1.8, 3.94], [6.82, 7.76, 8.29], [5.3, 9.82, 0.95], [5.44, 2.62, 5.06], [8.3, 7.38, 10.19], [9.89, 4.64, 4.88], [7.08, 1.9, 7.06], [7.41, 9.73, 9.9], [8.92, 5.08, 7.26], [4.18, 6.43, 6.16], [7.88, 2.14, 9.76], [6.38, 5.85, 7.08], [5.01, 0.69, 3.26], [9.33, 2.84, 8.05], [1.58, 2.57, 5.25], [4.4, 7.01, 8.54], [6.92, 1.0, 1.56], [9.41, 2.32, 5.47], [3.29, 0.95, 9.17], [0.79, 8.54, 0.48], [0.89, 4.63, 8.29], [0.96, 9.14, 8.14], [1.35, 8.82, 5.63], [9.29, 8.39, 4.2], [8.08, 3.08, 1.73], [2.04, 0.72, 6.75], [9.61, 0.46, 9.56], [3.78, 5.32, 0.05]], "Si": [[3.08, 5.28, 7.97], [5.22, 4.85, 4.93], [6.11, 0.52, 5.28], [5.77, 2.83, 2.72], [2.97, 7.58, 4.71], [4.26, 3.19, 9.41], [2.83, 8.95, 9.68]]}}, "density": {"method": "The volume that VASP's r²SCAN gave after the learned potential's quench.", "known_error": "Against 31 measured amorphous metals it was 3% high on average, and its root-mean-square error in a change was 9%.", "g_per_cm3": 6.86}}